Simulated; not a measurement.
{"formula": "Cs3VBr7", "space_group": "P4/mbm", "property": "Bader charges", "method": {"name": "r²SCAN+U+rVV10 (U = 1 eV on V), with Bader's analysis of the density", "program": "our DFT code", "known_error": "In our tests on over 100 crystals, our DFT code's and VASP's mean charges of an element differed by 0.01 e in the median, and by about 0.3 e at most, in perchlorates, where our DFT code's match a calculation with all the electrons."}, "notes": ["Sites are numbered by element in the order of the structure's list, and are given only where an element's atoms differ by 0.05 e or more.", "A Bader charge is not an oxidation state: in a salt it's usually smaller, and in an alloy it also counts how the atoms share the space.", "Our own script averages the atoms' charges, and gives any maximum of the density on a bond between two like atoms of a non-metal or metalloid to those atoms.", "The remaining notes are on the crystal's structure and ground state.", "In our tests on five chlorides and bromides, the gap in r²SCAN with a U was up to 1.5 eV too narrow.", "r²SCAN+U+rVV10 can choose the wrong magnetic order, or give one to a crystal that really has none.", "A U can give moments to a compound with one d electron that really has none, as it does the metal SrVO₃, and VO₂, whose ions really pair."], "caution": "The crystal's structure or ground state is in some doubt; see the notes after the results.", "structure": {"cell": {"a": 10.388, "c": 7.403}, "sites": [["Cs", "2a", 0, 0, 0], ["Cs", "4h", 0.1766, 0.6766, 0.5], ["V", "2d", 0, 0.5, 0], ["Br", "2b", 0, 0, 0.5], ["Br", "4g", 0.1694, 0.6694, 0], ["Br", "8k", 0.381, 0.881, 0.2363]], "relaxed_in": "r²SCAN+U+rVV10 (U = 1 eV on V)", "starting_structure": "a calculated one from the Alexandria database"}, "values": {"mean_charges_e": {"Cs": 0.86, "V": 1.76, "Br": -0.62}, "charges_of_unlike_sites_e": {"Br1": -0.84, "Br2": -0.59, "Br3": -0.58}, "mean_basin_volumes_Å3": {"Cs": 39.4, "V": 9.2, "Br": 38.8}}, "ground_state": {"method": "r²SCAN+U+rVV10", "program": "our DFT code", "energy_above_hull_meV_per_atom": 48, "magnetic_order": "ferromagnetic", "kind_of_order_is_decided_in_this_method": false}, "notes_on_the_results": {"notes": ["The remaining notes are on the crystal's structure and ground state.", "The magnetic order is undecided, since the lowest states are too close to rank with confidence. The spins lie 7.3 Å or more apart and hardly couple, so they would be paramagnetic at all but the lowest temperatures.", "The gap depends on the order: in r²SCAN+U+rVV10 and on the same k-points, another state, with opposed spins and no net moment, has a gap that is 0.23 eV wider."]}, "run_times": {"this_property": ["Our DFT code, r²SCAN+U+rVV10 single point with Bader charges (22 atoms, 72 k-points, spin-polarised): 42 s on 16 vCPUs (AMD EPYC)."]}}